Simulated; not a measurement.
{"formula": "ZrAl3", "space_group": "I4/mmm", "property": "relaxed structure and formation energy", "method": {"name": "r²SCAN", "program": "dft", "known_error": "On alloys and other crystals with few anions or none in our tests, it missed measured formation enthalpies by 0.05 eV per atom and volumes by 1.5% on average."}, "notes": ["A learned potential took the relaxation's first steps, and DFT finished it. No distortion of lower symmetry was looked for, except any that an order of spins or orbitals brings, so the crystal may be unstable against one.", "The hull is built from a list of measured and predicted phases of these elements, in the same method. Most of those were relaxed by a learned potential and then loosely by DFT, which in a few left the potential's cell as it was.", "In our tests the cohesive energies of 22 transition metals missed by 0.4 eV per atom on average, and a compound carries its elements' errors in proportion.", "The states at the Fermi level are averaged over about 0.1 eV.", "A label such as Al1 counts that element's sites, in the structure's order.", "The formation energy is relative to ω-Zr (lower in r²SCAN than its usual form) and fcc Al.", "The relaxed crystal is itself among the listed phases, one from the Materials Project."], "structure": {"cell": {"a": 4, "c": 17.229}, "sites": [["Zr", "4e", 0, 0, 0.1189], ["Al", "4c", 0, 0.5, 0], ["Al", "4d", 0, 0.5, 0.25], ["Al", "4e", 0, 0, 0.3745]], "relaxed_in": "r²SCAN", "before_relaxation": {"source": "a measured one from the Crystallography Open Database", "space_group": "I4/mmm", "cell": {"a": 3.999, "c": 17.283}, "sites": [["Zr", "4e", 0, 0, 0.1189], ["Al", "4c", 0, 0.5, 0], ["Al", "4d", 0, 0.5, 0.25], ["Al", "4e", 0, 0, 0.375]]}}, "values": {"formation_energy_eV_per_atom": -0.525, "energy_above_hull_meV_per_atom": 0, "cohesive_energy_eV_per_atom": 4.64, "band_gap_eV": 0.0, "states_at_fermi_level_per_eV_per_atom": 0.24, "unenhanced_sommerfeld_coefficient_mJ_per_K2_per_mol_of_atoms": 0.57, "density_g_per_cm3": 4.15, "volume_Å3_per_atom": 17.23, "magnetic_order": "none", "dimensions_of_bonding": 3, "is_polar": false, "nearest_neighbours_Å": {"Al–Al": 2.83, "Zr–Al": 2.83}, "neighbours": {"Zr": "12 Al (4 at 2.83, 4 at 2.86 and 4 at 3.02 Å) [cuboctahedron]", "Al1": "8 Al (4 at 2.83 and 4 at 2.95 Å) and 4 Zr at 2.86 Å [cuboctahedron]", "Al2": "8 Al (4 at 2.83 and 4 at 2.93 Å) and 4 Zr at 3.02 Å [cuboctahedron]", "Al3": "4 Zr at 2.83 Å and 8 Al (4 at 2.93 and 4 at 2.95 Å) [cuboctahedron]"}, "lowest_mixture_of_other_formulas": [{"formula": "ZrAl2", "space_group": "P6_3/mmc", "share_of_atoms": 0.75, "formation_energy_eV_per_atom": -0.607, "structure_is_from": "the Materials Project"}, {"formula": "Al", "share_of_atoms": 0.25}], "energy_above_that_mixture_meV_per_atom": -70}, "measured": ["Measured at an unlisted temperature: a = 3.999 Å and c = 17.283 Å (Ma et al., Acta Crystallographica B, 1992; COD 2100751). The relaxed volume is 0.3% smaller. In the measured cell, the relaxed fractional coordinates put every atom within 0.01 Å of its measured place.", "The measured enthalpy of formation is −0.535 eV per atom, at 298 K, by solution calorimetry, taken here to be of the form with space group I4/mmm (Maciąg, Journal of Thermal Analysis and Calorimetry, 2018).", "The measured isotropic Poisson's ratio is about 0.19, at room temperature, from ultrasonically measured elastic constants, on a single crystal (Nakamura and Kimura, Journal of Materials Science, 1991).", "The measured hardness is 4.35 GPa, a Vickers microhardness (quoted by Harada and Dunand, Materials Science and Engineering A, 2002).", "The measured Debye temperature is 577 K, from the speeds of sound, on a single crystal (Nakamura and Kimura, Journal of Materials Science, 1991).", "The measured melting point is about 1850 K (quoted by Priyadarshi et al., Intermetallics, 2023).", "The measured elastic constants are C₁₁ = 208.8 GPa, C₁₂ = 70.5 GPa, C₁₃ = 49.1 GPa, C₃₃ = 208.3 GPa, C₄₄ = 87.2 GPa and C₆₆ = 102.2 GPa, at room temperature (quoted by Clouet et al., arXiv:cond-mat/0401430, 2004).", "A measured enthalpy of formation is usually for about 298 K, and from the elements in their standard states. It includes zero-point motion and the heat that the compound and its elements take up from 0 K, which a calculated formation energy leaves out.", "Measured: Sommerfeld coefficient 0.675 mJ/(K²·mol of atoms) (tetragonal).", "Measured: band gap 0 eV (tetragonal, a metal, no gap).", "Measured: density 4.1 g/cm³ (tetragonal).", "Measured: density 4.098 g/cm³ (X-ray density).", "Measured: formation enthalpy -196 kJ/mol (Knudsen effusion).", "Measured: formation enthalpy -206 kJ/mol (at 298 K, by solution calorimetry).", "Measured: volume 17.26 Å³/atom (diffraction)."], "notes_on_the_results": {"notes": ["Only estimates put some other structures of this formula higher, so one may still be lower. They rest on stored DFT results in the DFT code's r²SCAN. Of those with another symmetry than this one, the nearest is in space group Pm-3m, and is estimated to lie about 25 meV per atom higher.", "No moments survive from a start with parallel spins."]}, "run_times": {"relaxation_and_ground_state": ["r²SCAN single point, 4 runs (8 atoms): from 4 s (243 k-points, light settings) to 8 s (576 k-points) on 4 vCPUs (Intel Xeon), summing to 27 s.", "r²SCAN relaxation (8 atoms, 243 k-points, 6 steps): 20 s on 4 vCPUs (Intel Xeon).", "r²SCAN single point with band energies (8 atoms, 400 k-points, bands at 157 k-points): 13 s on 4 vCPUs (Intel Xeon).", "Together these used 4.0 vCPU-minutes."]}}